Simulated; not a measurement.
{"formula": "TaCoNiZn", "space_group": "F-43m", "property": "optical response and colour of a metal", "method": {"name": "r²SCAN", "program": "dft", "known_error": "In our tests on 21 metals, its reflectance near 633 nm missed the measured one by 4 percentage points in the median, but by 19 to 28 in copper, TiN and AuAl₂, and in an earlier test by 38 in VN."}, "notes": ["The spectrum is that of independent particles, without local fields or spin–orbit coupling. The free electrons' damping isn't calculated, but taken as 0.1 eV. The transitions between bands are smeared by 0.1 eV, and their lifetimes, which would smooth peaks and dips, are left out.", "A reflectance is a flat surface's at normal incidence, and the colour is that of its mirror reflection in daylight. They and ε are means over polarisations. The film is free-standing and has that mean ε, and the sunlight is AM1.5G. The sphere is far smaller than the wavelength, and a value for a range is a mean over photon energy. The dip is the lowest clear local minimum from 390 to 750 nm, and its place is only rough.", "These are the figures of the magnetic order that is given, and can change much with that order. The plasma energy and colour can be far off if the moments are false.", "The lowest plasmon is taken as the first energy at which ε₁ rises through zero with an ε₂ under 2, or under 5 if that zero is sharp. The strongest peak of energy loss can lie far higher. Over 8 eV ε₁ often grazes zero, so the plasmon can be many eV wide, and another zero could have counted. Its energy hasn't been tested against measurement.", "The remaining notes are on the crystal's structure and ground state.", "r²SCAN puts the magnetic metals Cr, Fe and Co too low in energy beside many of their compounds, so one that has been made can seem unstable, most of all where that element is among its competing phases.", "r²SCAN can give a metal moments that are too large, or that the real one lacks, and can choose the wrong order."], "structure": {"cell": {"a": 5.916}, "sites": [["Ta", "4a", 0, 0, 0], ["Co", "4c", 0.25, 0.25, 0.25], ["Ni", "4d", 0.75, 0.75, 0.75], ["Zn", "4b", 0.5, 0.5, 0.5]], "relaxed_in": "r²SCAN", "starting_structure": "a calculated one from the Open Quantum Materials Database"}, "values": {"unscreened_plasma_energy_of_free_electrons_eV": 3.22, "lowest_plasmon_eV": 16.29, "interband_onset_eV": null, "reflectance_percent": {"450 nm": 43, "550 nm": 52, "633 nm": 60, "650 nm": 60}, "permittivity_at_633_nm": {"ε1": 4.9, "ε2": 35}, "dip_in_reflectance": {"wavelength_nm": 500, "reflectance_percent": 42}, "interband_ε2": {"0.5 eV": 11, "0.75 eV": 17, "1 eV": 18, "1.25 eV": 19, "1.5 eV": 23, "2 eV": 32, "3 eV": 18, "5 eV": 9.8}, "colour_CIELAB": {"L*": 78, "a*": 6, "b*": 9, "C*": 11}, "sunlight_absorbed_by_an_opaque_piece_percent": 48, "daylight_through_a_10_nm_film_percent": 22, "absorption_of_a_small_sphere_in_water_um2_per_um3": {"400 to 700 nm": 10, "700 to 1350 nm": 2.9}, "mean_interband_ε2_from_800_to_2500_nm": 18}, "ground_state": {"method": "r²SCAN", "program": "dft", "energy_above_hull_meV_per_atom": 11, "magnetic_order": "ferromagnetic"}, "notes_on_the_results": {"notes": ["The mean ε₁ first rises through zero at 0.52 eV, but with an ε₂ of 18 that is too damped to count as a plasmon. The lowest zero that is sharp, or has little loss, is the plasmon at 16.29 eV.", "Up to 8 eV, the mean ε₂ of the transitions between bands has local peaks of 36 at 1.9 eV and 27 at 3.5 eV. It is already over 1 at 0.3 eV, the lowest energy that is looked at, so no onset is given. A clear window, in which it stays under 1 just above the plasmon, is looked for only where the plasmon lies under 5 eV.", "Between 0.5 and 5 eV, a small sphere of it in water absorbs with its most prominent peak at 2.37 eV, where its cross-section for each volume is 15 μm² per μm³ and ε is 2.6 + 15i. By 5 eV that cross-section has risen further, to 55. The sphere's plasmon needs ε₁ near −3.5 and a small ε₂."]}, "run_times": {"this_property": ["r²SCAN single point with independent-particle optics (4 atoms, 16×16×16 k-mesh, 65 bands, k·p interpolation between the k-points, spin-polarised): 89 s on 4 vCPUs (AMD EPYC)."]}}